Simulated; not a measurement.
{"formula": "CaMg3(CO3)4", "space_group": "R32", "property": "point defect", "of": {"defect": "Yb on Ca's site"}, "method": {"name": "r²SCAN supercell at one k-point, searched from several starting structures in PBEsol, corrected for its size, and set against HSE06's band edges", "program": "VASP 6.6.1, with our DFT code for the band edges and the permittivity, and pydefect 0.10.1 for the correction", "known_error": "Levels of a 4f shell weren't checked against measurement, but in r²SCAN Eu's lay 1.1 and 2.9 eV nearer the valence band, in two crystals, than an empirical model of spectra puts them; formation energies were 0.5 eV off for Schottky and Frenkel pairs, nearly all in halides, and a like calculation of neutral oxygen vacancies was 0.8 eV off."}, "notes": ["Charges from +2 to −2 were calculated, in a supercell of 80 atoms whose images lie 9.5 Å apart. There, at one mean-value k-point, away from Γ, VASP relaxed 15 defect structures with PBEsol, and then, with r²SCAN, the best at each charge that the defect held. A relaxation stops, often at its first step in the second functional, once it is predicted to gain under 4 meV more in the first or 8 meV in the second, and that gain is counted. One that runs out of steps may have up to 50 meV left. The size correction (after Kumagai and Oba) uses a static permittivity of 7.8 to 8.5 by axis.", "An electron that might trap itself beside it wasn't sought. Only the nearest neighbours are listed, so longer bonds may be left out.", "The remaining notes are on the crystal's structure and ground state.", "The gap in r²SCAN is typically 20 to 30% too narrow, by our tests."], "caution": "Some of these results are doubtful; see the notes after them.", "structure": {"cell": {"a": 9.507, "c": 7.773}, "sites": [["Ca", "3a", 0, 0, 0], ["Mg", "9d", 0.5438, 0, 0], ["C", "3b", 0, 0, 0.5], ["C", "9e", 0.4553, 0, 0.5], ["O", "9e", 0.5909, 0, 0.5], ["O", "9e", 0.8649, 0, 0.5], ["O", "18f", 0.0106, 0.2088, 0.1826]], "relaxed_in": "r²SCAN", "starting_structure": "a measured one from the Crystallography Open Database"}, "values": {"stable_charges": null, "transition_levels": null, "formation_energy_with_fermi_level_at_valence_band_top_eV": null, "formation_energy_with_fermi_level_in_mid_gap_eV": null}, "ground_state": {"method": "r²SCAN", "program": "our DFT code", "energy_above_hull_meV_per_atom": 5, "magnetic_order": "none"}, "notes_on_the_results": {"notes": ["The band edges are HSE06's, by our DFT code, 7.0 eV apart. Aligned by the mean electrostatic potential, HSE06's valence-band top lies 0.93 eV below r²SCAN's, and its conduction-band bottom 0.46 eV above r²SCAN's, whose gap is 5.64 eV with the supercell's settings. Unless it is said below, a deep level stays put while those edges move, so its depth changes by that edge's shift.", "The defect's levels aren't settled, since at a charge of +2, +1, −1 and −2 a run didn't finish or didn't settle.", "The study goes on without counting those runs of the defect, so none of the numbers below is settled. That leaves no calculated state at a charge of +2, though one there may be stable. It may lie far lower, so any formation energy below may be far too high, and any charge beyond those that were calculated is a guess. As the Fermi level rises through the gap, the defect's charge goes from +1 to 0, then −2. (+1/0) lies 5.33 eV above the valence-band top and 1.70 eV below the conduction-band bottom: its hole traps itself on a single Yb (one with 10 O neighbours). That comes from the closed shell's own orbital, counted from the band edge, which avoids the self-interaction that spreads such a carrier. This level moves with that edge, so HSE06's shift is no part of its depth. (0/−2) lies 6.42 eV above the valence-band top and 0.61 eV below the conduction-band bottom. It takes more than one electron at once (negative U), and there the charge −1 lies 0.81 eV higher.", "At a charge of 0, it has 6 O at 2.40 Å, where Ca had 6 O at 2.40 Å. At a charge of −2, it has 6 O at 2.22 to 2.61 Å and 1 C at 2.49 Å, where Ca had 6 O at 2.40 Å, and lies 0.3 Å off the site. At a charge of +1 the defect has the trapped hole. 99% of its orbital is on one Yb. The Yb's 10 bonds to O, of 2.40 to 3.16 Å, shorten by between 0.00 and 0.04 Å.", "Formation energy, not settled: −1.48 eV with the Fermi level in mid-gap (−5.00 eV at the valence-band top and −0.89 eV at the conduction-band bottom), under the conditions of growth that favour the defect most, with chemical potentials, counted from the elements at 0 K, of −5.98 eV for Yb and −6.09 eV for Ca, in equilibrium with elemental C, solid MgCO₃ from the Materials Project, solid CaMg(CO₃)₂ from the Materials Project, solid CO₂ from the Materials Project and solid Yb₂O₂(CO₃) (structure by analogy). Where the energy is below zero, the defect would form until it had moved the Fermi level. These energies put the crystal 5 meV per atom above its competing phases of other formulas, which is within the functional's error, so it is taken as level with them, which narrows the chemical potentials' range or fixes them.", "At a charge of +1 the defect can capture an electron from the conduction-band bottom, which frees 1.70 eV. Its luminescence isn't settled, since its levels aren't, so these numbers are only for information. The atoms then move, by 0.7 amu^½ Å in mass-weighted distance, and give 0.59 eV to phonons, so the emission peaks at 1.11 eV. Of that relaxation, 0.47 eV is the correction for the cell's size, mostly for the ions' polarisation beyond it. The motion and its forces are only those within the cell. By the forces that set off that motion, the phonons' mean energy is 111 meV, and so the Huang–Rhys factor is 5.3. That makes the band 0.60 eV wide at half its height in the cold, and 0.61 eV at 300 K. The two states' parabolas cross 0.52 eV up, which is the classical barrier to capture without light. Any error in HSE06's gap passes into these energies.", "At a charge of +2, +1, −1 and −2 at least one starting structure didn't settle, or rearranged the whole cell, and is left out. Where Yb has a partly filled d or f shell, its levels are less sure, since r²SCAN misplaces such a shell. Spin–orbit coupling is left out, though it is strong in the f shell of Yb."]}, "run_times": {"this_property": ["Our DFT code, r²SCAN single point (20 atoms, 54 k-points): 12 s on 4 vCPUs (AMD EPYC).", "Our DFT code, HSE06 single point with band energies (20 atoms, 3×3×3 k-mesh, bands at 4 k-points): 36 s on 16 vCPUs (AMD EPYC).", "Our DFT code, r²SCAN single point with band energies (20 atoms, 100 k-points, bands at 4 k-points): 14 s on 4 vCPUs (AMD EPYC).", "Our DFT code, r²SCAN DFPT Γ-point phonons, permittivity and Born charges with their ground state (20 atoms, 54 k-points, further k-points of its own for the field's response): 31 s on 16 vCPUs (AMD EPYC).", "pydefect, finite-size charge corrections, 11 runs: 2 to 3 s each on 4 vCPUs, summing to 28 s.", "Its runs, timed or not, include those on the perfect crystal, and any on an element, but not those behind its hull of competing phases."]}}